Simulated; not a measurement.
{"formula": "BaGe7P12", "space_group": "R-3", "property": "spin–orbit splittings at the band edges", "method": {"name": "r²SCAN with spin–orbit coupling", "program": "dft", "known_error": "In our tests on 11 semiconductors with no atom heavier than tellurium, r²SCAN's split-off energies were typically 5% under the measured ones (in Carrier and Wei, arXiv:cond-mat/0403409), while its gaps are usually too narrow, and its spin splittings have had only one test against measurement (Sakano et al., arXiv:1205.3005)."}, "notes": ["The bands, and so the gap, were made self-consistent with spin–orbit coupling, with no atom moved.", "The crystal has an inversion, which with time reversal keeps every level twofold, so no band's spins are split.", "Coordinates of k are in the reciprocal axes of the conventional cell.", "The remaining notes are on the crystal's structure and ground state.", "The gap in r²SCAN is typically 20 to 30% too narrow, by our tests."], "values": {"r²SCAN_gap_without_the_coupling_eV": 1.28, "r²SCAN_gap_with_the_coupling_eV": 1.28, "valence_top_at": "zone-boundary point k = (0.5, 0, 0.5)", "conduction_bottom_at": "near k = (0.83, −0.39, 0.32)", "valence_spin_splitting_meV": 0, "valence_spin_splitting_coefficient_α_eV_Å": 0, "conduction_spin_splitting_meV": 0, "conduction_spin_splitting_coefficient_α_eV_Å": 0}, "measured": ["Measured: band gap 1.6 eV (powder, diffuse reflectance)."], "structure": {"cell": {"a": 12.728, "c": 9.342}, "sites": [["Ba", "3a", 0, 0, 0], ["Ge", "3b", 0, 0, 0.5], ["Ge", "18f", 0.0296, 0.4284, 0.0463], ["P", "18f", 0.0047, 0.5701, 0.7061], ["P", "18f", 0.067, 0.8945, 0.6816]], "relaxed_in": "r²SCAN", "starting_structure": "a calculated one from the Open Quantum Materials Database"}, "ground_state": {"method": "r²SCAN", "program": "dft", "energy_above_hull_meV_per_atom": 0, "magnetic_order": "none"}, "notes_on_the_results": {"notes": ["Without the coupling, neither edge is a threefold level that lies clear of the other bands, so no split-off energy is given."]}, "run_times": {"this_property": ["r²SCAN+SOC single point with band energies (20 atoms, 3×3×3 k-mesh, with a search for the band edges): 16 min on 16 vCPUs (AMD EPYC)."]}}